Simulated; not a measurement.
{"formula": "NaCuZrSe2S", "space_group": "Cmcm", "property": "effective masses", "method": {"name": "r²SCAN without spin–orbit coupling or phonons, as the bare bands' conductivity masses, averaged over each edge's carriers at 300 K", "program": "The DFT code and BoltzTraP2 26.3.1"}, "notes": ["A carrier's mass is the harmonic mean over directions.", "The distance to the next band is the least at one k-point, among the states within 0.1 eV of the edge.", "Coordinates of k are in the reciprocal axes of the conventional cell.", "The remaining notes are on the crystal's structure and ground state.", "r²SCAN puts Cu's and Ag's filled d levels too high, so such a compound's gap is typically 0.6 to 1.1 eV too narrow, and can close."], "caution": "Some of these results are doubtful; see the notes after them.", "structure": {"cell": {"a": 3.807, "b": 13.422, "c": 9.898}, "sites": [["Na", "4c", 0, 0.2611, 0.25], ["Cu", "4c", 0, 0.5288, 0.25], ["Zr", "4a", 0, 0, 0], ["Se", "8f", 0, 0.3634, 0.5566], ["S", "4c", 0, 0.9303, 0.25]], "relaxed_in": "r²SCAN", "starting_structure": "a calculated one from the Open Quantum Materials Database"}, "values": {"electron_mass_mₑ": 0.61, "electron_masses_by_direction_mₑ": {"along a": 0.25, "along b": 1.9, "along c": 3.3}, "electron_density_of_states_mass_mₑ": 1.0, "effective_density_of_conduction_states_at_300_K_per_cm3": 2.6e+19, "conduction_bottom_at": "zone-boundary point k = (0, 1, 0)", "distance_to_the_next_conduction_band_eV": 0.01, "hole_mass_mₑ": 0.53, "hole_masses_by_direction_mₑ": {"along a": 0.22, "along c": 1.1, "along b": 4.5}, "hole_density_of_states_mass_mₑ": 0.91, "effective_density_of_valence_states_at_300_K_per_cm3": 2.2e+19, "valence_top_at": "Γ", "distance_to_the_next_valence_band_eV": 0.23}, "ground_state": {"method": "r²SCAN", "program": "dft", "energy_above_hull_meV_per_atom": 6, "magnetic_order": "none"}, "notes_on_the_results": {"notes": ["The gap of these bands, 0.53 eV, is well under HSE06's with spin–orbit coupling, 1.03, so a light band's mass is probably too light."], "on_the_method": {"known_error": "These bands' gap is far from HSE06's, which our tests don't cover, and a light band's mass can then be off by a factor of two or more."}}, "run_times": {"this_property": ["r²SCAN single point with band energies, 5 runs (12 atoms, 96 k-points): from 8 s (bands at 116 k-points) to 36 s (bands at 320 k-points) on 16 vCPUs (Intel Xeon), summing to 2.0 min.", "r²SCAN single point with band energies (12 atoms, 96 k-points, bands at 23 k-points): 19 s on 4 vCPUs (Intel Xeon).", "BoltzTraP2, band interpolation and Boltzmann transport (12 atoms, 5 bands, 425 irreducible k-points): 16 s on 4 vCPUs (Intel Xeon).", "Together these used 34 vCPU-minutes."]}}